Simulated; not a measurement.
{"formula": "TmCuAl", "space_group": "P-62m", "property": "orbital make-up of the electronic states", "method": {"name": "r²SCAN, with Löwdin's projections of the states", "program": "our DFT code", "known_error": "In our tests on 61 crystals, our DFT code and VASP agreed within 0.05 eV on a centre and 1 point on a share nine times in ten, but another choice of orbitals often changes a share by 10 to 60% of itself, and typically moves a centre by 0.1 eV, or by 0.3 for an early metal's d and 0.7 for a metal's p."}, "notes": ["Our DFT code projects the states on free atoms' orbitals, made orthogonal by Löwdin's method, and our own script averages over energy, so counts and shares are approximate.", "A shell's centre is the mean energy of the middle 80% of its filled states, over all its element's atoms, and its marks are the means around their 10% and 90% points. Its count includes its share of the bonds, so a formally empty shell has one too.", "Energies are from the Fermi level, and states are counted down to −12 eV, or −17 for Tm 5d and Al 3p. A shell may have gaps between its marks, so its centre is a mean and needn't be a level. Weight in a distant band can pull a mark far out, and the centre too.", "Densities of states are of both spins, and are converged to about 5%, except beside narrow peaks and in dips. Those at the Fermi level are averaged over about 0.1 eV, so beside a steep edge they take in its tail.", "The rest of the states lies in shells that aren't named, such as most elements' outer s, or in no orbital, as between the atoms. Most metals' empty p shells aren't projected on, so their neighbours' counts and shares take in part of that weight.", "The d shell of Tm is wide enough to take in part of the neighbours' states, so its weight in the filled states and at the Fermi level can be too high.", "The remaining notes are on the crystal's structure and ground state.", "Tm is calculated as trivalent, with its 4f electrons held in the core, so their moment and levels are left out. Its PAW file is pslibrary's, regenerated with an added f projector that was set by agreement with VASP."], "caution": "The crystal's structure or ground state is in some doubt; see the notes after the results.", "values": {"filled_shells": {"Tm 5d": {"electrons_per_atom": 2.2, "centre_eV": -2.25, "lower_mark_eV": -5.2, "upper_mark_eV": -0.3}, "Cu 3d": {"electrons_per_atom": 9.7, "centre_eV": -3.56, "lower_mark_eV": -4.1, "upper_mark_eV": -2.9}, "Al 3p": {"electrons_per_atom": 2.5, "centre_eV": -2.67, "lower_mark_eV": -6.1, "upper_mark_eV": -0.4}}, "states_at_the_fermi_level_per_eV_per_atom": 0.56, "mean_states_per_eV_per_atom_in_ranges_from_the_fermi_level": {"−1.5 to 0 eV": 0.56, "−0.3 to 0 eV": 0.55, "0 to 0.3 eV": 0.46, "0 to 1.5 eV": 0.41}, "shares_at_the_fermi_level_percent": {"Tm 5d": 49, "Al 3p": 30, "Cu 3d": 5, "the rest": 16}, "states_at_the_fermi_level_per_eV_per_atom_of_its_element": {"Tm 5d": 0.82, "Cu 3d": 0.091, "Al 3p": 0.5}}, "structure": {"cell": {"a": 6.922, "c": 3.945}, "sites": [["Tm", "3f", 0.4148, 0, 0], ["Cu", "1a", 0, 0, 0], ["Cu", "2d", "1/3", "2/3", 0.5], ["Al", "3g", 0.7639, 0, 0.5]], "relaxed_in": "r²SCAN", "starting_structure": "a calculated one from the Materials Project"}, "ground_state": {"method": "r²SCAN", "program": "our DFT code", "energy_above_hull_meV_per_atom": 0, "magnetic_order_without_4f_moments": "none"}, "notes_on_the_results": {"notes": ["Within 1.5 eV of the Fermi level the density of states, per eV and atom and averaged over about 0.1 eV, is highest (0.68) at −1.10 eV. It stays above half of that from −1.88 to +0.33 eV, which reaches beyond those 1.5 eV. Within 1.5 eV of the Fermi level it is lowest (0.31) at +0.95 eV.", "The remaining notes are on the crystal's structure and ground state.", "Learned potentials relaxed some other structures of this formula and put them higher, and DFT didn't calculate them, so one may still be lower."]}, "run_times": {"this_property": ["Our DFT code, r²SCAN single point with density of states (9 atoms, 324 k-points, 2,057-point k-mesh for the density of states): 19 s on 16 vCPUs (AMD EPYC)."]}}